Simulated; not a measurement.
{"formula": "Ni(HSeO3)2·4H2O", "space_group": "C2/c", "property": "orbital make-up of the electronic states", "method": {"name": "r²SCAN+U+rVV10 (U = 2.4 eV on Ni), with Löwdin's projections of the states", "program": "our DFT code", "known_error": "In our tests on eleven compounds of Cr to Ni, VASP's U, which acts on other orbitals than our DFT code's, gave the d states 1 to 9 points more of the valence edge, in one made the lowest empty state another band's, and moved the d states' centre up by up to 0.4 eV and the anion's p down by up to 0.6 in the five where those were compared, while another choice of orbitals often changes a share by 10 to 60% of itself."}, "notes": ["Our DFT code projects the states on free atoms' orbitals, made orthogonal by Löwdin's method, and our own script averages over energy, so counts and shares are approximate.", "A shell's centre is the mean energy of the middle 80% of its filled states, over all its element's atoms, and its marks are the means around their 10% and 90% points. Its count includes its share of the bonds, so a formally empty shell has one too.", "What a shell has below the lowest energy that is counted, as in the 2s bands of N, O and F, is left out, so its count can be short.", "Energies are from the valence-band top, and states are counted down to −12 eV. A shell may have gaps between its marks, so its centre is a mean and needn't be a level. Weight in a distant band can pull a mark far out, and the centre too.", "The U lowers the filled states of the shell that it acts on and raises the empty ones, so these figures depend on its size.", "The shares of the highest filled and the lowest empty state are means over any states that are degenerate with them. Those within 0.3 eV can differ, since a flatter band nearby can outweigh that state.", "The rest of the states lies in shells that aren't named, such as most elements' outer s, or in no orbital, as between the atoms. Most metals' empty p shells aren't projected on, so their neighbours' counts and shares take in part of that weight.", "These states are calculated without spin–orbit coupling, which would split Se 4p.", "The remaining notes are on the crystal's structure and ground state.", "In our tests on oxides of divalent Mn or Ni, the gap in r²SCAN with a U was mostly too narrow, by up to 1.8 eV.", "r²SCAN+U+rVV10 can choose the wrong magnetic order, or give one to a crystal that really has none."], "structure": {"cell": {"a": 14.438, "b": 7.378, "c": 10.878, "beta": 126.67}, "sites": [["Ni", "4e", 0, 0.0315, 0.25], ["H", "8f", 0.0598, 0.3802, 0.3343], ["H", "8f", 0.0619, 0.3178, 0.8333], ["H", "8f", 0.175, 0.4315, 0.0659], ["H", "8f", 0.1812, 0.2293, 0.23], ["H", "8f", 0.2315, 0.4871, 0.9845], ["Se", "8f", 0.1346, 0.1327, 0.6087], ["O", "4e", 0, 0.3033, 0.25], ["O", "4e", 0, 0.7587, 0.25], ["O", "8f", 0.1102, 0.0421, 0.1855], ["O", "8f", 0.1408, 0.0302, 0.4762], ["O", "8f", 0.1565, 0.4689, 0.9671], ["O", "8f", 0.2138, 0.3548, 0.2433]], "relaxed_in": "r²SCAN+U+rVV10 (U = 2.4 eV on Ni)", "starting_structure": "a calculated one from the Materials Project"}, "values": {"filled_shells": {"Ni 3d": {"electrons_per_atom": 8.2, "centre_eV": -1.8, "lower_mark_eV": -4.6, "upper_mark_eV": -0.2}, "H 1s": {"electrons_per_atom": 0.4, "centre_eV": -7.01, "lower_mark_eV": -8.2, "upper_mark_eV": -3.9}, "Se 4p": {"electrons_per_atom": 2.2, "centre_eV": -4.83, "lower_mark_eV": -7.4, "upper_mark_eV": -1.2}, "O 2p": {"electrons_per_atom": 5.0, "centre_eV": -3.32, "lower_mark_eV": -7.4, "upper_mark_eV": -0.7}}, "shares_within_0.3_eV_of_the_valence_band_top_percent": {"O 2p": 57, "Ni 3d": 37, "Se 4p": 2, "the rest": 4}, "shares_within_0.3_eV_of_the_conduction_band_bottom_percent": {"Ni 3d": 49, "Se 4p": 25, "O 2p": 15, "H 1s": 2, "the rest": 10}, "shares_of_the_highest_filled_state_percent": {"O 2p": 69, "Ni 3d": 27, "the rest": 3}, "shares_of_the_lowest_empty_state_percent": {"Ni 3d": 39, "Se 4p": 30, "O 2p": 16, "H 1s": 2, "the rest": 11}}, "ground_state": {"method": "r²SCAN+U+rVV10", "program": "our DFT code", "energy_above_hull_meV_per_atom": 2, "magnetic_order": "antiferromagnetic"}, "run_times": {"this_property": ["Our DFT code, r²SCAN+U+rVV10 single point with density of states (46 atoms, 4×4×4 k-mesh, 9×9×9 k-mesh for the density of states, spin-polarised): 8.2 min on 16 vCPUs (AMD EPYC)."]}}